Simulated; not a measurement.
{"formula": "C16H19BrN2O2", "space_group": "P2_1", "property": "orbital make-up of the electronic states", "method": {"name": "r²SCAN+rVV10, with Löwdin's projections of the states", "program": "our DFT code", "known_error": "In our tests on 61 crystals, our DFT code and VASP agreed within 0.05 eV on a centre and 1 point on a share nine times in ten, but another choice of orbitals often changes a share by 10 to 60% of itself, and typically moves a centre by 0.1 eV, or by 0.3 for an early metal's d and 0.7 for a metal's p."}, "notes": ["Our DFT code projects the states on free atoms' orbitals, made orthogonal by Löwdin's method, and our own script averages over energy, so counts and shares are approximate.", "A shell's centre is the mean energy of the middle 80% of its filled states, over all its element's atoms, and its marks are the means around their 10% and 90% points. Its count includes its share of the bonds, so a formally empty shell has one too.", "Energies are from the valence-band top, and states are counted down to −12 eV. A shell may have gaps between its marks, so its centre is a mean and needn't be a level. Weight in a distant band can pull a mark far out, and the centre too.", "The shares of the highest filled and the lowest empty state are means over any states that are degenerate with them. Those within 0.3 eV can differ, since a flatter band nearby can outweigh that state.", "The rest of the states lies in shells that aren't named, such as most elements' outer s, or in no orbital, as between the atoms.", "These states are calculated without spin–orbit coupling, which would split Br 4p.", "The remaining notes are on the crystal's structure and ground state.", "In a crystal of molecules, the gap in r²SCAN+rVV10 was typically 35 to 45% narrower than by G₀W₀ in our tests."], "caution": "Some of these results are doubtful; see the notes after them.", "structure": {"cell": {"a": 5.931, "b": 8.648, "c": 14.135, "beta": 99.05}, "sites": [["C", "2a", 0.0143, 0, 0.0405], ["C", "2a", -0.0125, 0.9111, 0.5047], ["C", "2a", 0.0359, 0.5624, 0.2939], ["C", "2a", 0.0133, 0.5894, 0.8805], ["C", "2a", 0.0015, 0.213, 0.7619], ["C", "2a", 0.1597, 0.4983, 0.0383], ["C", "2a", 0.2118, 0.6734, 0.878], ["C", "2a", 0.1962, 0.9474, 0.5784], ["C", "2a", 0.2394, 0.2714, 0.7487], ["C", "2a", 0.3024, 0.8, 0.6248], ["C", "2a", 0.36, 0.5834, 0.0386], ["C", "2a", 0.384, 0.6688, 0.9569], ["C", "2a", 0.3739, 0.0476, 0.5371], ["C", "2a", 0.421, 0.2548, 0.8373], ["C", "2a", 0.4303, 0.1827, 0.605], ["C", "2a", 0.4576, 0.0888, 0.8744], ["H", "2a", -0.0143, 0.1952, 0.8369], ["H", "2a", 0.0436, 0.8411, 0.4485], ["H", "2a", 0.092, 0.5168, 0.527], ["H", "2a", 0.1381, 0.3471, 0.4622], ["H", "2a", 0.1341, 0.7913, 0.2697], ["H", "2a", 0.1689, 0.9334, 0.0398], ["H", "2a", 0.1387, 0.4307, 0.1012], ["H", "2a", 0.1757, 0.7357, 0.6573], ["H", "2a", 0.2319, 0.7415, 0.8157], ["H", "2a", 0.2355, 0.3916, 0.7242], ["H", "2a", 0.3059, 0.0917, 0.4657], ["H", "2a", 0.2975, 0.0427, 0.8926], ["H", "2a", 0.3594, 0.7288, 0.5694], ["H", "2a", 0.3707, 0.33, 0.8927], ["H", "2a", 0.4498, 0.8275, 0.6786], ["H", "2a", 0.4183, 0.8002, 0.1797], ["H", "2a", 0.4724, 0.4825, 0.4692], ["H", "2a", 0.5394, 0.7341, 0.9544], ["H", "2a", 0.4913, 0.5157, 0.1817], ["O", "2a", 0.192, 0.4695, 0.2933], ["O", "2a", 0.4266, 0.7846, 0.3979], ["N", "2a", 0.135, 0.051, 0.6539], ["N", "2a", 0.2893, 0.1731, 0.6703], ["Br", "2a", 0.2237, 0.0991, 0.2268]], "relaxed_in": "r²SCAN+rVV10", "starting_structure": "a measured one from the Crystallography Open Database"}, "values": {"filled_shells": {"C 2p": {"electrons_per_atom": 2.8, "centre_eV": -5.41, "lower_mark_eV": -9.1, "upper_mark_eV": -2.4}, "H 1s": {"electrons_per_atom": 0.7, "centre_eV": -5.56, "lower_mark_eV": -9.6, "upper_mark_eV": -3.4}, "O 2p": {"electrons_per_atom": 4.7, "centre_eV": -3.43, "lower_mark_eV": -6.6, "upper_mark_eV": -0.9}, "N 2p": {"electrons_per_atom": 3.2, "centre_eV": -6.23, "lower_mark_eV": -11.1, "upper_mark_eV": -0.2}, "Br 4p": {"electrons_per_atom": 5.0, "centre_eV": -2.95, "lower_mark_eV": -6.1, "upper_mark_eV": -1.3}}, "shares_within_0.3_eV_of_the_valence_band_top_percent": {"N 2p": 53, "O 2p": 29, "C 2p": 12, "H 1s": 4, "the rest": 2}, "shares_within_0.3_eV_of_the_conduction_band_bottom_percent": {"C 2p": 87, "H 1s": 3, "Br 4p": 1, "the rest": 9}, "shares_of_the_highest_filled_state_percent": {"N 2p": 56, "O 2p": 27, "C 2p": 11, "H 1s": 3, "the rest": 2}, "shares_of_the_lowest_empty_state_percent": {"C 2p": 89, "H 1s": 2, "the rest": 9}}, "ground_state": {"method": "r²SCAN+rVV10", "program": "our DFT code", "energy_above_hull_meV_per_atom": 199, "magnetic_order": "none"}, "notes_on_the_results": {"notes": ["What a shell has below the lowest energy that is counted, as in the 2s bands of N, O and F, is left out, so its count can be short. That limit may run through a band here, so the marks and centres of N 2p may depend on it.", "The remaining notes are on the crystal's structure and ground state.", "Its volume ends 7% smaller than in the measured structure from which it began. The calculation leaves out thermal and zero-point expansion."]}, "run_times": {"this_property": ["Our DFT code, r²SCAN+rVV10 single point with density of states (80 atoms, 45 k-points, 280-point k-mesh for the density of states): 3.0 min on 16 vCPUs (AMD EPYC)."]}}